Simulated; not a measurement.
{"material": "amorphous Co₇₃Ta₁₂Si₉P₆", "nominal_atomic_percent": {"Co": 73.0, "P": 6.0, "Si": 9.0, "Ta": 12.0}, "how_its_cells_were_made": "The learned potential PET-OMat-S 1.0 cooled 4 melts of about 100 atoms (starting temperature 2100 to 2300 K) at 23 to 72 K/ps, with its pressure corrected to DFT's, to 45% of their starting temperature, and then to 300 K in a few ps. VASP, in r²SCAN at one k-point, with collinear spin from a ferromagnetic start, then relaxed each glass's atoms and volume at 0 K. So fast a quench leaves more disorder than a real glass has, and the composition may really crystallise or unmix.", "cell": "Number 4 of 4. One cell's values scatter about the glass's.", "atoms_in_the_cell": {"Co": 74, "P": 6, "Si": 9, "Ta": 12}, "structure": {"method": "A learned potential's quench, relaxed in r²SCAN by VASP.", "cubic_cell_side_angstrom": 10.563, "positions_angstrom": {"Co": [[8.79, 3.54, 4.77], [9.56, 5.02, 6.52], [6.29, 4.08, 9.4], [3.4, 3.45, 5.94], [3.32, 9.04, 10.3], [1.4, 7.15, 7.2], [10.0, 6.5, 8.42], [9.18, 5.16, 1.72], [6.43, 9.46, 10.56], [4.11, 8.72, 2.02], [0.27, 5.59, 10.47], [4.9, 1.2, 2.88], [7.19, 7.32, 0.62], [2.36, 9.64, 8.02], [10.01, 8.43, 3.0], [0.47, 7.6, 5.06], [8.4, 5.59, 10.0], [0.89, 3.1, 5.58], [10.21, 0.6, 5.94], [0.98, 1.87, 1.73], [0.85, 10.19, 10.14], [6.43, 8.0, 6.66], [1.64, 2.8, 10.02], [3.56, 4.11, 8.54], [5.2, 8.18, 8.81], [8.05, 3.32, 0.46], [8.85, 7.43, 6.39], [9.36, 5.97, 4.2], [5.83, 6.53, 2.81], [5.89, 2.74, 1.18], [8.97, 2.44, 2.32], [2.57, 0.07, 1.8], [7.38, 4.34, 3.13], [3.51, 10.3, 4.08], [8.7, 10.06, 10.01], [6.73, 5.12, 1.1], [4.89, 7.23, 0.5], [2.16, 0.77, 5.92], [4.62, 5.58, 4.99], [2.43, 4.62, 4.07], [2.12, 4.26, 1.69], [5.48, 5.54, 7.4], [6.19, 1.05, 7.0], [8.7, 0.99, 7.94], [8.65, 0.15, 3.81], [7.57, 3.41, 7.32], [2.47, 6.79, 0.77], [3.4, 6.66, 8.97], [9.66, 1.64, 10.27], [3.56, 6.28, 2.75], [7.95, 9.85, 6.27], [7.55, 8.34, 4.29], [7.91, 1.59, 5.59], [7.93, 9.15, 1.91], [2.18, 8.44, 3.34], [9.49, 3.7, 8.97], [6.15, 10.43, 4.77], [4.74, 10.54, 8.88], [0.19, 3.95, 3.25], [4.37, 10.1, 6.48], [4.79, 0.33, 0.72], [2.6, 6.8, 4.96], [4.62, 1.63, 5.25], [6.16, 3.48, 5.39], [4.48, 2.33, 9.74], [7.88, 7.85, 8.85], [0.91, 10.33, 3.88], [7.35, 0.84, 1.46], [1.3, 7.8, 9.45], [3.42, 2.33, 1.27], [3.47, 1.6, 7.68], [3.93, 7.79, 6.88], [7.78, 5.73, 7.75], [6.93, 2.06, 3.55]], "P": [[2.8, 0.76, 9.96], [0.69, 5.35, 5.14], [5.97, 9.77, 2.6], [9.66, 9.19, 5.13], [2.22, 4.98, 10.03], [6.19, 6.27, 9.43]], "Si": [[9.66, 2.72, 6.84], [5.28, 3.11, 7.53], [10.44, 3.56, 0.79], [1.36, 8.71, 1.26], [8.13, 6.93, 2.61], [10.33, 1.78, 3.98], [6.93, 9.82, 8.3], [2.26, 9.03, 5.75], [3.26, 5.6, 6.83]], "Ta": [[0.87, 1.36, 8.14], [10.1, 9.26, 7.98], [2.44, 2.12, 3.73], [7.03, 5.9, 5.16], [1.15, 4.4, 7.8], [6.9, 1.59, 9.56], [0.76, 6.36, 2.6], [4.83, 8.13, 4.55], [4.8, 3.9, 3.24], [9.95, 10.56, 1.64], [9.65, 7.8, 0.24], [4.39, 4.77, 0.46]]}}, "density": {"method": "The volume that VASP's r²SCAN gave after the learned potential's quench.", "known_error": "Against 31 measured amorphous metals it was 3% high on average, and its root-mean-square error in a change was 9%.", "g_per_cm3": 9.82}}